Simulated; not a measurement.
{"formula": "CeIn3Cl6", "space_group": "P2_1/c", "property": "relaxed structure and formation energy", "method": {"name": "r²SCAN+U (U = 1 eV on Ce)", "program": "dft", "known_error": "On oxides and halides of Ce and uranium in our tests, it missed measured formation enthalpies by 0.04 eV per atom on average."}, "notes": ["A learned potential took the relaxation's first steps, and DFT finished it. No distortion of lower symmetry was looked for, except any that an order of spins or orbitals brings, so the crystal may be unstable against one.", "The hull is built from a list of measured and predicted phases of these elements, in the same method. Most of those were relaxed by a learned potential and then loosely by DFT, which in a few left the potential's cell as it was.", "The energies of the metals with a U, and of O₂, F₂ and Cl₂, each have a shift that is fitted to measured formation enthalpies.", "A label such as In1 counts that element's sites, in the structure's order.", "The formation energy is relative to Ce's fitted energy, tetragonal In and Cl₂'s fitted energy.", "Our list of phases has no other structure of this formula, so none was compared.", "The electrons with a U may settle in several states, and this is the lowest that a search found in this cell. The moment on Ce is the spin alone, without the orbital moment, which opposes the spin and is usually larger.", "In our tests on UO₂, CeO₂ and CeF₃, the gap in r²SCAN+U was about 1 to 3 eV too narrow (against the measured gaps in Chen and Kaltsoyannis, J. Phys. Chem. C 126, 11426, 2022; Lukens et al., Chemical Science, 2023; and Itoh et al., Journal of Luminescence, 2009).", "r²SCAN+U can choose the wrong magnetic order, or give one to a crystal that really has none."], "caution": "Some of these results are doubtful; see the notes after them.", "structure": {"cell": {"a": 7.308, "b": 8.44, "c": 12.306, "beta": 120.59}, "sites": [["Ce", "2a", 0, 0, 0], ["In", "2d", 0.5, 0, 0.5], ["In", "4e", 0.2984, 0.0733, 0.765], ["Cl", "4e", 0.0808, 0.0709, 0.2407], ["Cl", "4e", 0.2382, 0.726, 0.0837], ["Cl", "4e", 0.3641, 0.1554, 0.0388]], "relaxed_in": "r²SCAN+U (U = 1 eV on Ce)", "before_relaxation": {"source": "a calculated one from the Alexandria database", "space_group": "P2_1/c", "cell": {"a": 7.505, "b": 8.377, "c": 12.915, "beta": 122.06}, "sites": [["Ce", "2a", 0, 0, 0], ["In", "2d", 0.5, 0, 0.5], ["In", "4e", 0.2956, 0.0676, 0.7736], ["Cl", "4e", 0.0944, 0.0716, 0.2338], ["Cl", "4e", 0.2518, 0.7306, 0.0861], ["Cl", "4e", 0.352, 0.1621, 0.0367]]}}, "values": {"formation_energy_eV_per_atom": -1.629, "energy_above_hull_meV_per_atom": 41, "band_gap_eV": 2.13, "gap_is_direct": true, "least_direct_gap_eV": 2.13, "density_g_per_cm3": 3.54, "volume_Å3_per_atom": 32.67, "magnetic_order": "ferromagnetic", "kind_of_order_is_decided_in_this_method": false, "net_moment_μB_per_formula_unit": 1.0, "dimensions_of_bonding": 3, "is_polar": false, "nearest_neighbours_Å": {"Ce–Cl": 2.76, "In–Cl": 2.99}, "neighbours": {"Ce": "6 Cl (2 at 2.76 and 4 at 2.78 Å) [CeCl₆ octahedron]", "In1": "6 Cl (2 at 3.16, 2 at 3.19 and 2 at 3.22 Å) [InCl₆ octahedron, angles 76 to 104°]", "In2": "6 Cl at 2.99 to 3.37 Å [1 more Cl at 3.82 Å]", "Cl1": "1 Ce at 2.78 Å and 3 In (1 at 2.99, 1 at 3.16 and 1 at 3.34 Å)", "Cl2": "1 Ce at 2.76 Å and 3 In (1 at 3.22, 1 at 3.25 and 1 at 3.37 Å)", "Cl3": "1 Ce at 2.78 Å and 3 In (1 at 3.09, 1 at 3.19 and 1 at 3.23 Å)"}, "lowest_mixture_of_other_formulas": [{"formula": "CeIn2Cl5", "space_group": "Pnma", "share_of_atoms": 0.8, "formation_energy_eV_per_atom": -1.845, "structure_is_by_analogy": true}, {"formula": "InCl", "space_group": "P2_13", "share_of_atoms": 0.2, "formation_energy_eV_per_atom": -0.968, "structure_is_from": "the Materials Project"}], "energy_above_that_mixture_meV_per_atom": 41}, "notes_on_the_results": {"notes": ["Through its 6 Cl, Ce shares edges with 4 In, and corners with 10 In. Through its 6 Cl, In1 shares faces with 2 In, and corners with 6 Ce and 6 In (In–Cl–In 82 to 120°). Through its 6 Cl, In2 shares a face with 1 In, edges with 2 Ce and 1 In, and corners with 2 Ce and 7 In (In–Cl–In 82 to 140°).", "The magnetic order is undecided, since the lowest states are too close to rank with confidence. The spins lie 7.3 Å or more apart and hardly couple, so they would be paramagnetic at all but the lowest temperatures.", "Occupations of the f shells' natural orbitals, out of 1 for each spin, with U = 1 eV on Ce: Ce, majority 1.00, 0.04, 0.03 × 2, 0.01 × 3 and minority 0.02 × 3, 0.01 × 3, 0.00.", "The band gap is direct, at the zone-boundary point k = (0.5, 0.5, 0). Both edges of the gap belong to the majority spin. The valence bands are as high at Γ, to within 0.01 eV. The conduction bands are as low at the zone-boundary point k = (0.5, 0.5, −0.5), to within 0.01 eV. Here k is in the reciprocal axes of the conventional cell."]}, "run_times": {"relaxation_and_ground_state": ["The learned potential PET-MAD, first guess at the structure, which DFT may not use (20 atoms): 16 s on 4 vCPUs (Intel Xeon).", "r²SCAN+U single point, 6 runs (20 atoms): from 61 s (12 k-points, spin-polarised, light settings) to 6.2 min (18 k-points, spin-polarised) on 4 vCPUs (Intel Xeon), summing to 15 min.", "r²SCAN+U single point, 5 runs (spin-polarised, light settings): from 22 s (20 atoms, 16 k-points) to 64 s (40 atoms, 8 k-points) on 16 vCPUs, summing to 3.2 min.", "r²SCAN+U search for the lowest filling of the orbitals, 2 runs (20 atoms, 4 k-points, spin-polarised, light settings): 58 s to 2.9 min each on 4 vCPUs (Intel Xeon).", "r²SCAN+U relaxation, 3 runs (20 atoms, spin-polarised): from 73 s (60 k-points, 2 steps) to 9.4 min (18 k-points, 12 steps) on 16 vCPUs, summing to 14 min.", "r²SCAN+U single point with band energies, 2 runs (20 atoms, 60 k-points, spin-polarised): 1.7 min (bands at 33 k-points) and 2.2 min (bands at 70 k-points) on 16 vCPUs (Intel Xeon).", "Together these used 7.0 vCPU-hours."]}}